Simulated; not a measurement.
{"formula": "Sn2P2O7", "space_group": "C2/c", "property": "refractive index and optical absorption", "method": {"name": "r²SCAN+rVV10 by independent particles, moved to HSE06's gap, without excitons, local fields, phonons or spin–orbit coupling", "program": "dft", "known_error": "In our tests on 54 crystals with direct gaps over 1.2 eV, it missed the refractive index measured below the gap by 3% on average, while Abbe numbers were about a quarter too high, and absorption near the edge was often only half the measured."}, "notes": ["Local fields would lower the index and the absorption most for light polarised perpendicular to its layers. In our tests on four layered semiconductors, that index less the one within the layers was 0.2 to 0.6 too high, so a large birefringence may be half the real one, and a small one many times too small or of the wrong sign.", "The onsets share the error of HSE06's gap. In our tests on 31 oxides and halides of Zn, Cd, Ga, In, Ge, Sn or Sb, HSE06's gap was nearly always narrower than the measured one, by 0.55 eV on average.", "The remaining notes are on the crystal's structure and ground state.", "The gap in r²SCAN+rVV10 is typically 20 to 30% too narrow, by our tests."], "caution": "Some of these results are doubtful; see the notes after them.", "structure": {"cell": {"a": 6.868, "b": 8.157, "c": 11.715, "beta": 96.61}, "sites": [["Sn", "8f", 0.0372, 0.1916, 0.0529], ["P", "8f", 0.1877, 0.443, 0.7089], ["O", "4e", 0, 0.6503, 0.25], ["O", "8f", 0.1143, 0.3957, 0.1568], ["O", "8f", 0.1675, 0.0354, 0.1846], ["O", "8f", 0.238, 0.17, 0.3809]], "relaxed_in": "r²SCAN+rVV10", "starting_structure": "a calculated one from the Alexandria database"}, "values": {"refractive_index_at_long_wavelengths": 1.95, "electronic_permittivity": 3.79, "refractive_index_at_589_nm": 2.04, "refractive_index_at_589_nm_by_polarisation": {"perpendicular to the ab plane": 1.86, "along a": 2.09, "along b": 2.15}, "birefringence_at_long_wavelengths": 0.2, "birefringence_at_589_nm": 0.293, "abbe_number": 12, "onset_of_direct_absorption_at_1_per_μm_eV": 3.39, "onset_above_band_gap_eV": 0.0, "onset_of_direct_absorption_at_10_per_μm_eV": 3.53, "direct_absorption_at_589_nm_per_μm": 0, "efficiency_of_an_ideal_solar_cell_0.5_μm_thick_by_direct_absorption_percent": 1.8}, "ground_state": {"method": "r²SCAN+rVV10", "program": "dft", "energy_above_hull_meV_per_atom": 41, "magnetic_order": "none"}, "notes_on_the_results": {"notes": ["Every transition is moved up by 0.55 eV, which makes the least direct gap 3.39 eV, as in HSE06. That is also its band gap.", "The transition across r²SCAN+rVV10's least direct gap, at Γ, is allowed: its Kane energy 2|p|²/m is 4.23 eV, as a mean over polarisations. That is summed over the 2 transitions within about 0.03 eV of the lowest.", "Some polarisation reaches 1 per μm at 3.39 eV, and at 4.38 eV all of them do, a spread of 0.99 eV. The first polarisation lies nearly perpendicular to the bc plane and the last along c, 88° apart.", "Up to 10 eV, the mean ε₂, smoothed by 0.1 eV, has peaks of 5.4 at 3.9 eV, 3.2 at 5.6 eV and 3.5 at 7.5 eV.", "Spin–orbit coupling, which is left out, narrows the least direct gap by 0.05 eV, and may move the onsets by as much.", "The remaining notes are on the crystal's structure and ground state.", "The crystal lies 41 meV per atom above another structure of this formula, a measured one (COD 4000542) in space group P-1."]}, "run_times": {"this_property": ["HSE06 single point with band energies (22 atoms, 30 k-points, bands at 5 k-points): 30 s on 16 vCPUs (Intel Xeon).", "r²SCAN+rVV10 single point with independent-particle optics (22 atoms, 60 k-points, 149 bands, k·p interpolation between the k-points): 27 s on 16 vCPUs (Intel Xeon).", "r²SCAN+rVV10 single point with independent-particle optics (22 atoms, 60 k-points, 1 k-point for the optics, 36 empty bands): 17 s on 16 vCPUs (Intel Xeon).", "Together these used 20 vCPU-minutes."]}}